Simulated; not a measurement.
{"formula": "Y6CoNi", "space_group": "Pmc2_1", "property": "a calculation that gave no result", "of": {"calculation": "the spins' linear response", "settings": {"transition": "Curie", "functional": "r2SCAN"}}, "method": {"name": "the spins' linear response, for the crystal as relaxed in r²SCAN", "program": "dft"}, "notes": ["The remaining notes are on the crystal's structure and ground state.", "r²SCAN puts the magnetic metals Cr, Fe and Co too low in energy beside many of their compounds, so one that has been made can seem unstable, most of all where that element is among its competing phases.", "r²SCAN can give a metal moments that are too large, or that the real one lacks, and can choose the wrong order."], "structure": {"cell": {"a": 9.695, "b": 6.326, "c": 6.875}, "sites": [["Y", "2a", 0, 0.1078, 0], ["Y", "2b", 0.5, 0.3934, 0.0826], ["Y", "4c", 0.1785, 0.4314, 0.3735], ["Y", "4c", 0.3154, 0.0721, 0.716], ["Co", "2a", 0, 0.2935, 0.6583], ["Ni", "2b", 0.5, 0.191, 0.4308]], "relaxed_in": "r²SCAN", "starting_structure": "a calculated one from the Materials Project"}, "ground_state": {"method": "r²SCAN", "program": "dft", "energy_above_hull_meV_per_atom": 17, "magnetic_order": "ferromagnetic"}, "notes_on_the_results": {"notes": ["The calculation in r²SCAN gave no ordering temperature. The response couldn't be completed, as happens where a moment dies on the finer mesh or the state is unstable, so there are no values."]}, "run_times": {"this_calculation": ["r²SCAN single point (16 atoms, 36 k-points, spin-polarised, light settings): 1.7 min on 4 vCPUs (AMD EPYC).", "r²SCAN single point with exchange couplings, stopped by an error (16 atoms, 240 k-points, spin-polarised): 13 min on 16 vCPUs (AMD EPYC).", "Together these used 3.5 vCPU-hours."]}}